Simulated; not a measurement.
{"formula": "Ba2RhIrGa6", "space_group": "C2/m", "property": "orbital make-up of the electronic states", "method": {"name": "r²SCAN, with Löwdin's projections of the states", "program": "our DFT code", "known_error": "In our tests on 61 crystals, our DFT code and VASP agreed within 0.05 eV on a centre and 1 point on a share nine times in ten, but another choice of orbitals often changes a share by 10 to 60% of itself, and typically moves a centre by 0.1 eV, or by 0.3 for an early metal's d and 0.7 for a metal's p."}, "notes": ["Our DFT code projects the states on free atoms' orbitals, made orthogonal by Löwdin's method, and our own script averages over energy, so counts and shares are approximate.", "A shell's centre is the mean energy of the middle 80% of its filled states, over all its element's atoms, and its marks are the means around their 10% and 90% points. Its count includes its share of the bonds, so a formally empty shell has one too.", "Energies are from the Fermi level, and states are counted down to −12 eV, or −17 for Ba 5p, Ga 4s and Ga 4p. A shell may have gaps between its marks, so its centre is a mean and needn't be a level. Weight in a distant band can pull a mark far out, and the centre too.", "Densities of states are of both spins, and are converged to about 5%, except beside narrow peaks and in dips. Those at the Fermi level are averaged over about 0.1 eV, so beside a steep edge they take in its tail.", "The rest of the states lies in shells that aren't named, such as most elements' outer s, or in no orbital, as between the atoms. Most metals' empty p shells aren't projected on, so their neighbours' counts and shares take in part of that weight.", "The empty d shell of Ba is projected on for the shares, and not for the counts.", "The d shell of Ba is wide enough to take in part of the neighbours' states, so its weight at the Fermi level can be too high.", "These states are calculated without spin–orbit coupling, which would split Ba 5p and Ir 5d."], "values": {"filled_shells": {"Ba 5p": {"electrons_per_atom": 5.9, "centre_eV": -13.99, "lower_mark_eV": -14.3, "upper_mark_eV": -13.2}, "Rh 4d": {"electrons_per_atom": 8.4, "centre_eV": -3.03, "lower_mark_eV": -4.9, "upper_mark_eV": -1.4}, "Ir 5d": {"electrons_per_atom": 8.1, "centre_eV": -3.21, "lower_mark_eV": -5.3, "upper_mark_eV": -1.4}, "Ga 4s": {"electrons_per_atom": 1.2, "centre_eV": -6.6, "lower_mark_eV": -9.3, "upper_mark_eV": -3.0}, "Ga 4p": {"electrons_per_atom": 2.2, "centre_eV": -3.23, "lower_mark_eV": -8.5, "upper_mark_eV": -0.6}}, "states_at_the_fermi_level_per_eV_per_atom": 0.28, "mean_states_per_eV_per_atom_in_ranges_from_the_fermi_level": {"−1.5 to 0 eV": 0.43, "−0.3 to 0 eV": 0.35, "0 to 0.3 eV": 0.28, "0 to 1.5 eV": 0.44}, "shares_at_the_fermi_level_percent": {"Ga 4p": 49, "Ir 5d": 15, "Rh 4d": 12, "Ba 5d": 12, "Ga 4s": 6, "the rest": 6}, "states_at_the_fermi_level_per_eV_per_atom_of_its_element": {"Ba 5d": 0.16, "Rh 4d": 0.35, "Ir 5d": 0.41, "Ga 4s": 0.028, "Ga 4p": 0.23}}, "structure": {"cell": {"a": 12.12, "b": 6.282, "c": 7.273, "beta": 126.91}, "sites": [["Ba", "4i", 0.2509, 0, 0.8456], ["Rh", "2a", 0, 0, 0], ["Ir", "2d", 0, 0.5, 0.5], ["Ga", "4i", 0.2494, 0, 0.3308], ["Ga", "8j", 0.053, 0.2472, 0.3034]], "relaxed_in": "r²SCAN", "starting_structure": "a calculated one from the Alexandria database"}, "ground_state": {"method": "r²SCAN", "program": "our DFT code", "energy_above_hull_meV_per_atom": 15, "magnetic_order": "none"}, "notes_on_the_results": {"notes": ["Within 1.5 eV of the Fermi level the density of states, per eV and atom and averaged over about 0.1 eV, is highest (0.64) at +1.10 eV. Within 1.5 eV of the Fermi level it is lowest (0.27) at +0.10 eV."]}, "run_times": {"this_property": ["Our DFT code, r²SCAN single point with density of states, 2 runs (10 atoms, 8×8×8 k-mesh, 14×14×14 k-mesh for the density of states): 78 to 79 s each on 16 vCPUs (AMD EPYC).", "Of these, the runs added for the analysis of the shells (methods run: r²SCAN) used 21 vCPU-minutes.", "Of these, the runs added for the analysis of the Fermi level (methods run: r²SCAN) used 21 vCPU-minutes.", "A calculation may also rest on runs that weren't added for it."]}}